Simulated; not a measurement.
{"property": "adsorption energy", "adsorbate": "RuO4", "adsorbate_name": "ruthenium tetroxide", "adsorbate_formula": "O4Ru", "surface": "Ru(0001), with a full layer of H in fcc hollows", "series": ["Adsorption of compounds of Ru on Ru(0001), with a full layer of H in fcc hollows, changing the ligands", "Adsorption of RuO4 on Ru(0001), changing how the surface is ended"], "definition": "The energy of the slab with one adsorbate, less those of the relaxed clean slab and the free adsorbate, so that a negative one means binding. It has no zero-point, thermal or spin–orbit term.", "method": "Plane-wave PAW DFT, with a dipole correction and Gaussian smearing of 0.2 eV, extrapolated to none. r²SCAN+rVV10 relaxed the slabs at a cutoff of 570 eV with a shifted 2×2 mesh, and their energies are single points with a shifted 3×3 mesh. rev-vdW-DF2 and vdW-DF2 each relaxed the lowest structure and its references again, with no search of its own (so a looser form may be lower in it) and with the slab scaled to its own lattice, at 510 eV (570 for vdW-DF2). The free adsorbate is in a box, at Γ with 0.01 eV of smearing. The DFT code's cutoffs are the middle of a smooth edge, and its single points have its search for lower electronic states. The slab's runs have no spin, and that with the adsorbate was tested for a magnetic state.", "slab": "The slab was cut from the bulk crystal, with 4 atomic layers. The lowest 2 are held at the bulk's places. Its cell has 64 Ru and 16 H, and one adsorbate on one side, which is 0.99 per nm².", "search": "The learned potential PET-MAD with D3 and another learned potential proposed poses from 208 starts and 48 further moves. DFT took a few steps in 14 trials, and went on to relax 7. The search was for the whole molecule, and didn't look for its reactions, whose products may lie much lower. One of DFT's starts was a structure from a separate study on the same slab. Starts were put in contact, so a barrier may lie between the gas and a structure here.", "known_errors": "This sort of face wasn't checked against measurements. On others r²SCAN+rVV10 mostly bound small adsorbates too strongly, with mean errors of 23% for atoms, radicals and CO on bare metals, 31% for other molecules there and 41% on bare conducting compounds. Against the RPA on its own structures, on Cu, Ru, Mo and TiN, r²SCAN+rVV10 bound molecules more strongly by 0.42 eV on average (44%, in 38 cases), and atoms and radicals by 0.45 eV (12%, in 17). rev-vdW-DF2 did so by 21% and 13%. In 70 random cases, two searches that were at least as thorough as this one differed by over 0.05 eV in five (by up to 1.2 eV, or about 50%), and in a sixth only one of them found a minimum with the molecule whole. So a lower structure is missed in a few per cent or more. In 25 cases, 1.3 to 2 times the area moved the energy by 0.02 eV on average (1%), and 0.19 at most. On ten metallic faces two more held layers moved CO's and O's energies by 0.06 eV on average (2%), and by 0.13 at most.", "adsorption_energy_eV": {"r²SCAN+rVV10": -1.06, "rev-vdW-DF2": -0.71, "vdW-DF2": -0.64}, "agreement": "The 3 functionals agree on the sign. They span 0.42 eV, or 40% of r²SCAN+rVV10's value.", "lower_product_from_another_start": {"about": "So in r²SCAN+rVV10 the whole adsorbate is at best metastable. The barrier to this wasn't calculated and may be high, and other products may lie lower.", "binding": "It has become HO4Ru (with H from the slab, bonded to the surface's Ru). Within the slab 3 Ru–H bonds opened.", "energy_from_the_same_zero_eV": {"r²SCAN+rVV10": -2.22, "rev-vdW-DF2": -1.81, "vdW-DF2": -1.91}}, "in_r²SCAN+rVV10": {"geometry": {"about": "A bond here is a distance within 0.4 Å of the sum of two covalent radii, or 0.3 Å with H.", "binding": "1 of its O is bonded to 3 Ru of the surface; 1 of its O is bonded to 1 Ru of the surface. Within the slab 3 Ru–H bonds opened and 1 Ru–H bond formed.", "bonds_to_the_surface": {"adsorbate O (which had bonds to 1 Ru) to surface Ru (which had 3 H among its neighbours)": {"ang": [2.11, 2.11, 2.12, 2.27], "bond_index_ICOBI": [0.31, 0.31, 0.39, 0.19]}}, "height_of_its_lowest_O_over_the_outermost_Ru_ang": 1.53, "its_most_changed_bonds_free_and_adsorbed_ang": {"Ru–O": [[1.682, 1.918], [1.682, 1.821], [1.682, 1.685], [1.682, 1.684]]}, "largest_move_in_the_slab_but_for_H_ang": {"Ru": 0.13}, "shortest_distance_to_its_periodic_images_ang": 7.8}, "parts_of_the_energy_eV": {"straining_the_slab": 1.22, "straining_the_adsorbate": 1.85, "joining_the_two_in_those_shapes": -4.13}, "rVV10's_term_within_the_whole_eV": -0.44, "bader_charges_e": {"net_on_the_adsorbate's_atoms": -1.04, "at_its_closest_bonds_before_and_after": {"adsorbate O (which had bonds to 1 Ru)": [-0.61, -0.95], "surface Ru (which had 3 H among its neighbours)": [0.21, 0.33]}}, "dipole_of_the_free_adsorbate_debye": 0.0, "work_function_clean_and_covered_eV": [5.08, 5.67], "d_band_centre_of_the_clean_site_from_the_fermi_level_eV": {"Ru": -1.82}, "vibrations": {"about": "Harmonic and unscaled. The slab is fixed but for atoms bonded to the adsorbate (unless 6.5 or more times as heavy as their partner), so some modes are partly the slab's. The zero-point change is with all of it fixed. The adsorbed list has only modes with over 12% of their kinetic energy on the adsorbate. Modes against the surface are rough, and those under 100 cm⁻¹ aren't listed.", "free_per_cm": [987, 986, 986, 966, 363, 363, 363, 336, 336], "adsorbed_per_cm": [941, 938, 685, 567, 413, 367, 335, 302, 300, 208, 206, 186, 182, 144, 131, 111], "change_of_zero_point_energy_on_adsorption_eV": -0.01}, "other_relaxed_structures": [{"binding": "2 of its O are each bonded to 1 Ru of the surface.", "closest_bonds": ["adsorbate O (which had bonds to 1 Ru) to surface Ru (which had 3 H among its neighbours), 2.18 Å", "adsorbate O (which had bonds to 1 Ru) to surface Ru (which had 3 H among its neighbours), 2.18 Å"], "energy_from_the_same_zero_eV": -0.81}, {"binding": "No atom of it is within bonding distance of the surface, and it has no ordinary hydrogen bond.", "energy_from_the_same_zero_eV": -0.65}], "structure": {"about": "In Å, from the slab's nearest atom, with z along the outward normal.", "cell_ang": [[10.788, 0.0, 0.0], [-5.394, 9.343, 0.0], [0.0, 0.0, 24.0]], "adsorbate": ["Ru -0.28 -1.42 3.15", "O 1.11 -2.16 2.23", "O -1.18 -2.67 3.85", "O 0.27 -0.05 3.96", "O -1.16 -0.85 1.55"], "nearest_atoms_of_the_slab": ["Ru 0.00 0.00 0.00", "Ru -1.29 -2.27 -0.01", "H -0.17 -3.27 0.96", "H 1.43 -0.49 0.97", "Ru 1.38 -2.30 0.13", "Ru -2.60 0.01 0.01", "H 2.82 -3.14 1.03", "H -2.67 -3.10 1.00", "H 0.02 1.59 1.01", "H -2.65 1.59 1.03", "H -4.02 -0.75 1.00", "H -3.96 -2.30 1.74", "H 4.05 -0.79 1.08", "H 1.40 -5.39 1.07", "Ru -4.02 -2.32 0.14", "Ru 0.05 -4.70 0.00", "Ru 2.78 0.03 0.00", "Ru -1.31 2.38 0.01", "Ru 4.07 -2.32 0.00", "Ru 2.74 -4.66 0.01"]}}, "as_the_other_functionals_relaxed_it": {"rev-vdW-DF2": {"lattice_longer_by_percent": 0.5, "bond_from_its_O_to_Ru_ang": 2.13}, "vdW-DF2": {"lattice_longer_by_percent": 3.6, "bond_from_its_O_to_Ru_ang": 2.18}}, "orbital_levels_from_the_vacuum_eV": {"about": "An empty level within 1.2 eV of the vacuum is left out.", "r²SCAN+rVV10": {"free_adsorbate": {"highest_filled": -9.23, "lowest_empty": -5.73}}}, "runs_below": "They are those on the slab with its adsorbate, and any that ran out of memory. The references' had like inputs, and are left out with their warnings. The first steps were stopped after six on purpose, which the DFT code can call a failure.", "run_times": ["relaxations with a learned potential, and not DFT (85 atoms): 15 s on one shared H100.", "search for poses with the learned potential PET-MAD-S 1.6.0 and D3 (85 atoms): 962 s on 16 vCPUs (AMD EPYC).", "r²SCAN+rVV10 first steps from several poses in the DFT code, 4 runs (85 atoms): 413 to 679 s each on 8 vCPUs (AMD EPYC).", "r²SCAN+rVV10 relaxation, 5 runs (85 atoms): 71 to 405 s each on 8 vCPUs (AMD EPYC, Intel Xeon).", "r²SCAN+rVV10 forces at displaced structures, for vibrations, in the DFT code (85 atoms): 2,200 s on 8 vCPUs (AMD EPYC).", "r²SCAN+rVV10 single point (85 atoms): 1,935 s on 16 vCPUs (Intel Xeon).", "r²SCAN+rVV10 single point, 3 runs (85 atoms): 319 to 659 s each on 8 vCPUs (AMD EPYC).", "rev-vdW-DF2 relaxation, 2 runs (85 atoms): 103 to 231 s each on 8 vCPUs (AMD EPYC).", "rev-vdW-DF2 single point, 2 runs (85 atoms): 92 to 116 s each on 8 vCPUs (AMD EPYC).", "vdW-DF2 relaxation, 2 runs (85 atoms): 148 to 210 s each on 8 vCPUs (AMD EPYC).", "vdW-DF2 single point, 2 runs (85 atoms): 96 to 112 s each on 8 vCPUs (AMD EPYC)."]}